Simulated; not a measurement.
{"formula": "Ba2Zn4Sn3Ge", "space_group": "P-4m2", "property": "relaxed structure and formation energy", "method": {"name": "r²SCAN", "program": "dft", "known_error": "On alloys and other crystals with few anions or none in our tests, it missed measured formation enthalpies by 0.05 eV per atom and volumes by 1.5% on average. Its competing phases and elements may have used any of our builds. Put on one zero, their energies agreed within 0.13 meV per atom in nine of ten, but about one magnetic run in fifty ended in another state."}, "notes": ["A learned potential took the relaxation's first steps, and DFT finished it. No distortion of lower symmetry was looked for, except any that an order of spins or orbitals brings, so the crystal may be unstable against one.", "The values with spin–orbit coupling rest on a further run, with no atom moved. All the others leave it out.", "The hull is built from a list of measured and predicted phases of these elements, in the same method. Most of those were relaxed by a learned potential and then loosely by DFT, which in a few left the potential's cell as it was.", "The states at the Fermi level are averaged over about 0.1 eV.", "A label such as Zn1 counts that element's sites, in the structure's order.", "The formation energy is relative to bcc Ba, hcp Zn, grey Sn and diamond Ge.", "Our list of phases has no other structure of this formula, so none was compared.", "r²SCAN puts grey tin, the reference for Sn, about 0.1 eV per atom too far below white tin, the metal (against the real difference in Mehl et al., arXiv:2010.07168). So a metal's formation energy can be about 0.1 eV too high for each Sn atom, as our fit to measured intermetallics also finds, with a wide scatter. That changes its energy above the hull only where elemental Sn is a competing phase."], "values": {"formation_energy_eV_per_atom": -0.444, "energy_above_hull_meV_per_atom": 18, "cohesive_energy_eV_per_atom": 2.81, "band_gap_eV": 0.0, "states_at_fermi_level_per_eV_per_atom": 0.28, "unenhanced_sommerfeld_coefficient_mJ_per_K2_per_mol_of_atoms": 0.65, "density_g_per_cm3": 6.5, "volume_Å3_per_atom": 24.66, "magnetic_order": "none", "formation_energy_with_spin_orbit_eV_per_atom": -0.444, "band_gap_with_spin_orbit_eV": 0.0, "states_at_fermi_level_with_spin_orbit_per_eV_per_atom": 0.27, "dimensions_of_bonding": 3, "is_polar": false, "nearest_neighbours_Å": {"Zn–Sn": 2.7, "Zn–Ge": 2.74, "Ba–Sn": 3.57}, "neighbours": {"Ba": "6 Sn (4 at 3.57 and 2 at 3.65 Å), 8 Zn (4 at 3.60 and 4 at 3.65 Å) and 2 Ge at 3.65 Å [1 more Sn at 4.26 Å]", "Zn1 and Zn2": "4 Sn at 2.77 Å, 4 Zn at 3.32 Å and 4 Ba at 3.65 Å", "Zn3": "3 Sn (1 at 2.70 and 2 at 2.74 Å), 2 Ge at 2.74 Å and 4 Ba at 3.60 Å", "Sn1": "4 Zn at 2.74 Å, 4 Ge at 3.32 Å and 4 Ba at 3.65 Å", "Sn2": "5 Zn (1 at 2.70 and 4 at 2.77 Å) and 4 Ba at 3.57 Å [1 more Ba at 4.26 Å]", "Ge": "4 Zn at 2.74 Å, 4 Sn at 3.32 Å and 4 Ba at 3.65 Å [distorted cuboctahedron]"}, "lowest_mixture_of_other_formulas": [{"formula": "BaZn2Sn2", "space_group": "P4/nmm", "share_of_atoms": 0.75, "formation_energy_eV_per_atom": -0.467, "structure_is_from": "the Materials Project"}, {"formula": "BaZn2Ge2", "space_group": "I4/mmm", "share_of_atoms": 0.25, "formation_energy_eV_per_atom": -0.446, "structure_is_from": "the Materials Project"}], "energy_above_that_mixture_meV_per_atom": 18}, "structure": {"cell": {"a": 4.698, "c": 11.174}, "sites": [["Ba", "2g", 0, 0.5, 0.2495], ["Zn", "1a", 0, 0, 0], ["Zn", "1b", 0.5, 0.5, 0], ["Zn", "2g", 0, 0.5, 0.6266], ["Sn", "1c", 0.5, 0.5, 0.5], ["Sn", "2g", 0, 0.5, 0.8687], ["Ge", "1d", 0, 0, 0.5]], "relaxed_in": "r²SCAN", "before_relaxation": {"source": "a calculated one from the Alexandria database", "space_group": "P-4m2", "cell": {"a": 4.74, "c": 11.304}, "sites": [["Ba", "2g", 0, 0.5, 0.2468], ["Zn", "1a", 0, 0, 0], ["Zn", "1b", 0.5, 0.5, 0], ["Zn", "2g", 0, 0.5, 0.6287], ["Sn", "1c", 0.5, 0.5, 0.5], ["Sn", "2g", 0, 0.5, 0.8705], ["Ge", "1d", 0, 0, 0.5]]}}, "notes_on_the_results": {"notes": ["No lower state came from starting with parallel spins.", "Its electrons could fill whole bands, but these overlap the next by at least 1.20 eV."]}, "run_times": {"relaxation_and_ground_state": ["The learned potential PET-MAD, first guess at the structure, which DFT may not use (10 atoms): 11 s on 4 vCPUs (AMD EPYC).", "r²SCAN single point, 5 runs (10 atoms): from 11 s (128 k-points, light settings) to 22 s (384 k-points) on 4 vCPUs (AMD EPYC), summing to 80 s.", "r²SCAN relaxation, 2 runs (10 atoms): 13 s (384 k-points, 3 steps) and 14 s (192 k-points, 5 steps) on 16 vCPUs (AMD EPYC).", "r²SCAN single point with band energies (10 atoms, 196 k-points, bands at 101 k-points): 13 s on 16 vCPUs (AMD EPYC).", "r²SCAN single point with density of states (10 atoms, 72 k-points, 576-point k-mesh for the density of states): 28 s on 4 vCPUs (AMD EPYC).", "r²SCAN+SOC single point with density of states (10 atoms, 72 k-points, 576-point k-mesh for the density of states): 29 s on 16 vCPUs (AMD EPYC).", "Together these used 26 vCPU-minutes."]}}